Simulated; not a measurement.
{"formula": "Ta2Ni9Al", "space_group": "P4/mmm", "property": "plasma frequency and Fermi velocity", "method": {"name": "r²SCAN", "program": "The DFT code and BoltzTraP2 26.3.1", "known_error": "In our tests on 28 metals, its plasma frequencies missed the measured ones by 13% in the median and were mostly too high, most of all in the magnets Fe and FeSn, at 1.7 and 2.6 times the measured."}, "notes": ["BoltzTraP2 interpolated the bands from 355 irreducible k-points. The sums over the Fermi surface are at 300 K, without spin–orbit coupling. The plasma frequency is Drude's, unscreened. All electrons are taken to have one mean free path λ, which isn't calculated. Correlations that make electrons heavier are left out."], "values": {"plasma_frequency_eV": 2.16, "rms_fermi_velocity_1e5_m_per_s": 1.81, "resistivity_times_mean_free_path_1e-16_ohm_m2": 22.2, "lowest_plasma_frequency_eV": 1.54, "highest_plasma_frequency_eV": 2.41, "resistivity_times_mean_free_path_along_best_axis_1e-16_ohm_m2": 17.6, "resistivity_times_mean_free_path_along_worst_axis_1e-16_ohm_m2": 46.5}, "structure": {"cell": {"a": 3.614, "c": 10.731}, "sites": [["Ta", "2g", 0, 0, 0.3258], ["Ni", "1c", 0.5, 0.5, 0], ["Ni", "2e", 0, 0.5, 0.5], ["Ni", "2h", 0.5, 0.5, 0.3326], ["Ni", "4i", 0, 0.5, 0.1628], ["Al", "1a", 0, 0, 0]], "relaxed_in": "r²SCAN", "starting_structure": "a calculated one from the Alexandria database"}, "ground_state": {"method": "r²SCAN", "program": "dft", "energy_above_hull_meV_per_atom": 44, "magnetic_order": "none"}, "notes_on_the_results": {"notes": ["The plasma frequency is 2.41 eV in the ab plane and 1.54 along c, with a root mean square of 2.16. On their own k-mesh, these sums have 0.64 states per eV and atom at the Fermi level.", "The resistivity times λ is 17.6 × 10⁻¹⁶ Ω m² in the ab plane and 46.5 along c, with a harmonic mean of 22.2."]}, "run_times": {"this_property": ["r²SCAN single point with band energies (12 atoms, 324 k-points, bands at 60 k-points): 29 s on 4 vCPUs (Intel Xeon).", "r²SCAN single point with band energies, 4 runs (12 atoms, 324 k-points): from 14 s (bands at 320 k-points) to 27 s (bands at 355 k-points) on 16 vCPUs, summing to 77 s.", "BoltzTraP2, band interpolation and Boltzmann transport, 3 runs (12 atoms, 8 bands): from 5 s (156 irreducible k-points) to 6 s (60 irreducible k-points) on 4 vCPUs (Intel Xeon), summing to 16 s.", "Together these used 24 vCPU-minutes."]}}